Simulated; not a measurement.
{"formula": "Sc3NbRh4", "space_group": "P4/mmm", "property": "orbital make-up of the electronic states", "method": {"name": "r²SCAN, with Löwdin's projections of the states", "program": "our DFT code", "known_error": "In our tests on 61 crystals, our DFT code and VASP agreed within 0.05 eV on a centre and 1 point on a share nine times in ten, but another choice of orbitals often changes a share by 10 to 60% of itself, and typically moves a centre by 0.1 eV, or by 0.3 for an early metal's d and 0.7 for a metal's p."}, "notes": ["Our DFT code projects the states on free atoms' orbitals, made orthogonal by Löwdin's method, and our own script averages over energy, so counts and shares are approximate.", "A shell's centre is the mean energy of the middle 80% of its filled states, over all its element's atoms, and its marks are the means around their 10% and 90% points. Its count includes its share of the bonds, so a formally empty shell has one too.", "Energies are from the Fermi level, and states are counted down to −12 eV, or −17 for Sc 3d and Nb 4d. A shell may have gaps between its marks, so its centre is a mean and needn't be a level. Weight in a distant band can pull a mark far out, and the centre too.", "Densities of states are of both spins, and are converged to about 5%, except beside narrow peaks and in dips. Those at the Fermi level are averaged over about 0.1 eV, so beside a steep edge they take in its tail.", "The rest of the states lies in shells that aren't named, such as most elements' outer s, or in no orbital, as between the atoms. Most metals' empty p shells aren't projected on, so their neighbours' counts and shares take in part of that weight.", "The d shell of Sc is wide enough to take in part of the neighbours' states, so its weight in the filled states and at the Fermi level can be too high."], "values": {"filled_shells": {"Sc 3d": {"electrons_per_atom": 1.8, "centre_eV": -2.74, "lower_mark_eV": -4.3, "upper_mark_eV": -0.7}, "Nb 4d": {"electrons_per_atom": 4.1, "centre_eV": -2.83, "lower_mark_eV": -4.8, "upper_mark_eV": -0.3}, "Rh 4d": {"electrons_per_atom": 8.4, "centre_eV": -3.04, "lower_mark_eV": -4.3, "upper_mark_eV": -1.6}}, "states_at_the_fermi_level_per_eV_per_atom": 0.62, "mean_states_per_eV_per_atom_in_ranges_from_the_fermi_level": {"−1.5 to 0 eV": 0.48, "−0.3 to 0 eV": 0.59, "0 to 0.3 eV": 0.62, "0 to 1.5 eV": 0.92}, "shares_at_the_fermi_level_percent": {"Rh 4d": 35, "Nb 4d": 34, "Sc 3d": 16, "the rest": 16}, "states_at_the_fermi_level_per_eV_per_atom_of_its_element": {"Sc 3d": 0.26, "Nb 4d": 1.66, "Rh 4d": 0.44}}, "structure": {"cell": {"a": 3.118, "c": 13.444}, "sites": [["Sc", "1a", 0, 0, 0], ["Sc", "2g", 0, 0, 0.2476], ["Nb", "1b", 0, 0, 0.5], ["Rh", "2h", 0.5, 0.5, 0.1246], ["Rh", "2h", 0.5, 0.5, 0.3743]], "relaxed_in": "r²SCAN", "starting_structure": "a calculated one from the Alexandria database"}, "ground_state": {"method": "r²SCAN", "program": "our DFT code", "energy_above_hull_meV_per_atom": 60, "magnetic_order": "none"}, "notes_on_the_results": {"notes": ["Within 1.5 eV of the Fermi level the density of states, per eV and atom and averaged over about 0.1 eV, is highest (1.44) at the upper end of that range. Within 1.5 eV of the Fermi level it is lowest (0.34) at −0.90 eV."]}, "run_times": {"this_property": ["Our DFT code, r²SCAN single point with density of states (8 atoms, 363 k-points, 2,205-point k-mesh for the density of states): 13 s on 16 vCPUs (Intel Xeon)."]}}